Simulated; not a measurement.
{"material": "amorphous Hf₄₂Si₂₄Zr₂₃Al₁₁ oxide", "nominal_atomic_percent": {"Al": 3.74, "Hf": 14.26, "O": 66.04, "Si": 8.15, "Zr": 7.81}, "how_its_cells_were_made": "The learned potential PET-MAD-S 1.6 cooled 6 melts of about 101 atoms (starting temperature 4100 to 4400 K) at 90 to 97 K/ps, with its pressure corrected to DFT's, to 45% of their starting temperature, and then to 300 K in a few ps. VASP, in r²SCAN+rVV10 without spin, then relaxed each glass's atoms and volume at 0 K. Springs kept the hot anions from pairing. So fast a quench leaves more disorder than a real glass has, and the composition may really crystallise or unmix.", "cell": "Number 2 of 6. One cell's values scatter about the glass's.", "atoms_in_the_cell": {"Al": 4, "Hf": 14, "O": 66, "Si": 8, "Zr": 8}, "structure": {"method": "A learned potential's quench, last relaxed in r²SCAN+rVV10 by our DFT code.", "cubic_cell_side_angstrom": 10.722, "positions_angstrom": {"Al": [[5.64, 9.47, 2.71], [6.31, 5.0, 4.94], [0.36, 9.13, 9.19], [7.22, 5.19, 8.06]], "Hf": [[8.19, 7.47, 4.98], [2.2, 8.52, 6.78], [1.52, 2.8, 3.78], [2.43, 6.35, 9.19], [5.06, 4.6, 9.98], [1.05, 10.44, 1.35], [6.2, 2.43, 7.34], [1.05, 5.85, 2.06], [10.22, 2.72, 1.43], [4.76, 6.61, 2.07], [4.54, 1.37, 3.99], [10.12, 5.41, 10.01], [5.31, 8.03, 9.45], [8.78, 8.84, 0.27]], "O": [[10.0, 3.39, 10.1], [6.12, 6.24, 8.94], [2.06, 6.03, 6.71], [6.46, 6.69, 5.54], [7.36, 0.8, 8.01], [0.13, 8.9, 0.19], [9.18, 10.49, 6.6], [2.59, 1.1, 0.62], [3.3, 2.61, 2.74], [6.1, 5.32, 1.07], [0.23, 4.13, 6.48], [5.9, 8.68, 7.61], [10.64, 7.24, 2.84], [3.52, 4.73, 8.59], [10.17, 3.39, 3.4], [5.08, 8.46, 0.96], [5.26, 10.27, 4.31], [7.14, 8.84, 9.84], [8.15, 3.06, 1.67], [5.3, 7.92, 3.44], [1.49, 3.59, 1.38], [2.56, 1.07, 4.53], [3.76, 9.96, 6.8], [7.37, 9.53, 2.35], [10.01, 4.88, 1.34], [1.13, 6.29, 0.08], [4.53, 2.09, 8.3], [9.54, 10.33, 1.68], [10.69, 1.16, 0.01], [4.03, 6.38, 10.59], [0.31, 1.86, 5.25], [4.45, 10.1, 9.85], [0.77, 7.68, 8.24], [7.25, 9.13, 5.52], [1.15, 10.03, 5.98], [0.82, 5.12, 8.62], [8.32, 2.41, 6.4], [2.89, 3.76, 5.49], [1.18, 9.52, 3.17], [4.0, 3.39, 0.35], [1.67, 10.1, 8.67], [8.3, 1.12, 3.52], [9.4, 9.19, 4.03], [0.67, 1.43, 2.49], [2.18, 1.59, 6.99], [4.61, 10.68, 1.93], [1.38, 4.9, 3.84], [8.74, 6.78, 0.31], [9.18, 5.6, 5.38], [6.54, 4.4, 6.6], [3.48, 7.66, 5.42], [5.93, 2.09, 2.75], [6.66, 3.75, 9.01], [7.5, 3.81, 4.03], [7.74, 6.54, 3.16], [4.86, 5.25, 3.93], [5.4, 2.1, 5.57], [1.63, 2.58, 9.14], [10.05, 1.63, 8.17], [2.58, 9.22, 0.83], [8.95, 5.5, 8.33], [2.89, 6.49, 2.63], [9.37, 9.45, 9.11], [8.97, 7.68, 6.87], [3.46, 7.85, 8.41], [0.6, 7.66, 5.28]], "Si": [[8.82, 1.13, 7.28], [7.42, 2.47, 3.02], [4.03, 9.84, 0.69], [2.87, 2.6, 1.15], [1.48, 0.83, 5.75], [8.64, 10.3, 3.02], [0.24, 8.47, 3.88], [0.14, 2.13, 9.45]], "Zr": [[8.01, 5.36, 1.75], [3.34, 0.46, 8.38], [2.99, 5.69, 4.79], [10.57, 6.18, 6.86], [7.9, 9.25, 7.64], [5.24, 8.7, 5.64], [2.11, 3.71, 7.4], [9.5, 3.58, 5.23]]}}, "density": {"method": "The volume that VASP's r²SCAN+rVV10 gave after the learned potential's quench.", "known_error": "It was 4% from the measured density (root mean square) in 45 oxide glasses and dense films.", "g_per_cm3": 6.22}, "thermal_conductivity": {"method": "Calculated by the harmonic theory of Allen and Feldman, in r²SCAN+rVV10 without spin, by our plane-wave PAW DFT code. That relaxed the cell's atoms again at its volume, to 0.003 eV/Å, and found its force constants by perturbation theory, at 500 eV and Γ. They were interpolated to 4×4×4 wavevectors, with the long-ranged forces of the Born charges. A mode's diffusivity sums its couplings to the others by the heat flux, and we gave that sum's delta function a Gaussian's standard deviation of 1.3 meV, which is four spacings of the lower half of the modes. The modes have Bose–Einstein statistics, and the structure is frozen at every temperature. Anharmonicity, the long free paths of sound waves, any electrons' heat and a film's interfaces are left out.", "known_error": "It usually reads low, and it failed its check on films. For about 55 bulk oxide glasses at room temperature, it gave a median 0.8 of the measured value, and 0.65 to 1.1 for eight in ten. About a quarter of those were measured as diffusivities, which we multiplied by our own heat capacities. For 19 oxide and nitride films the median was 0.8 too, but that range was 0.5 to 1.6, and it predicted the changes between one laboratory's films no better than assuming none. In–Zn and In–Ga–Zn oxides read 0.45 to 0.75, and no oxide of Hf or Zr could be checked. Other temperatures are nearly unchecked, and the cold values can be much lower still, as Si₃N₄'s was at 100 K.", "at_300_k_w_per_m_k": 0.768, "along_x_y_and_z_at_300_k_w_per_m_k": [0.807, 0.722, 0.775], "by_temperature_w_per_m_k": {"100 K": 0.36, "150 K": 0.511, "200 K": 0.624, "250 K": 0.707, "300 K": 0.768, "400 K": 0.847, "500 K": 0.892, "600 K": 0.92}}, "dielectric_response": {"method": "Perturbation theory in r²SCAN+rVV10 by our DFT code, on a shifted 2×2×2 mesh, with the ions' part from the harmonic modes at Γ. One soft mode can dominate that part in a cell.", "known_error": "These weren't themselves checked against measurements. In 356 oxide cells both constants were a median 2% above those of a method in VASP, whose static constant erred by about 25% against measured oxides. That one was 1.6 to 1.8 times too high for five of nine films with much La or Zr, and only 0.4 to 0.6 of the four highest measured constants, those of Nb₂O₅, SrTa₂O₆, LaLuO₃ and a bismuth borate.", "electronic_dielectric_constant": 3.76, "static_dielectric_constant": 15.4, "mean_born_charges_e": {"Al": 2.91, "Hf": 4.79, "O": -2.22, "Si": 3.52, "Zr": 4.92}}, "run_times": ["r²SCAN+rVV10 relaxation, perturbation theory with a field and Allen–Feldman sums in our DFT code (100 atoms): 640 s on 16 vCPUs (AMD EPYC)."]}